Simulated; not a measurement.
{"formula": "ThPtAs", "space_group": "P3m1", "property": "plasma frequency and Fermi velocity", "method": {"name": "r²SCAN", "program": "The DFT code and BoltzTraP2 26.3.1", "known_error": "In our tests on 28 metals, its plasma frequencies missed the measured ones by 13% in the median and were mostly too high, most of all in the magnets Fe and FeSn, at 1.7 and 2.6 times the measured."}, "notes": ["BoltzTraP2 interpolated the bands from 376 irreducible k-points. The sums over the Fermi surface are at 300 K, without spin–orbit coupling. The plasma frequency is Drude's, unscreened. All electrons are taken to have one mean free path λ, which isn't calculated. Correlations that make electrons heavier are left out."], "structure": {"cell": {"a": 4.312, "c": 4.055}, "sites": [["Th", "1a", 0, 0, 0], ["Pt", "1b", "1/3", "2/3", 0.443], ["As", "1c", "2/3", "1/3", 0.5311]], "relaxed_in": "r²SCAN", "starting_structure": "a calculated one from the Open Quantum Materials Database"}, "values": {"plasma_frequency_eV": 3.53, "rms_fermi_velocity_1e5_m_per_s": 4.09, "resistivity_times_mean_free_path_1e-16_ohm_m2": 17.6, "lowest_plasma_frequency_eV": 2.9, "highest_plasma_frequency_eV": 4.55, "resistivity_times_mean_free_path_along_best_axis_1e-16_ohm_m2": 10.8, "resistivity_times_mean_free_path_along_worst_axis_1e-16_ohm_m2": 25.5}, "ground_state": {"method": "r²SCAN", "program": "dft", "energy_above_hull_meV_per_atom": 0, "magnetic_order": "none"}, "notes_on_the_results": {"notes": ["The plasma frequency is 2.90 eV in the ab plane and 4.55 along c, with a root mean square of 3.53. On their own k-mesh, these sums have 0.62 states per eV and atom at the Fermi level.", "The resistivity times λ is 25.5 × 10⁻¹⁶ Ω m² in the ab plane and 10.8 along c, with a harmonic mean of 17.6."]}, "run_times": {"this_property": ["r²SCAN single point with band energies, 3 runs (3 atoms, 810 k-points): from 15 s (bands at 162 k-points) to 18 s (bands at 320 k-points) on 4 vCPUs (Intel Xeon), summing to 51 s.", "BoltzTraP2, band interpolation and Boltzmann transport, 2 runs (3 atoms, 3 bands): 4 s (162 irreducible k-points) and 5 s (376 irreducible k-points) on 4 vCPUs (Intel Xeon).", "Together these used 4.0 vCPU-minutes."]}}